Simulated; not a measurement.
{"series": "on several surfaces: RuCp₂ dissociates at its bond to Cp", "what_changes": "the surface", "about": "These values are gathered from the members' own records, and the series may have further members that aren't given here. A pair of members is compared in the methods that have both. The methods disagree on it if two put it in opposite orders, each by more than any stated margin, and it's otherwise too close to tell if one is within that margin. Signs are counted likewise. A percentage is null where the mean size is within the margin. Agreement between methods doesn't show that they're right.", "quantities": [{"quantity": "the barrier from the lowest earlier minimum on the surface to the saddle, in eV"}, {"quantity": "the largest rise on the whole way from the reactants to the products, any desorption included, in eV"}, {"quantity": "the saddle's energy from the gas, in eV"}, {"quantity": "the adsorption energy, in eV", "methods_and_checks": [{"for": ["Ir(111), with a quarter layer of O in fcc hollows (2×2)", "Pt(111), with a quarter layer of O in fcc hollows (2×2)", "Ru(0001), with a quarter layer of O in hcp hollows (2×2)", "bare Al(111)", "bare Cu(111)", "bare Ir(111)", "bare Mo(110)", "bare Rh(111)", "bare TiN(100)", "bare W(110)", "bare cubic TaN(100), distorted"], "about": "Plane-wave PAW DFT on slabs in the DFT code, with no zero-point terms. A learned potential proposed the structures, r²SCAN+rVV10 converged them, and any other method is a single point on those. This sort of step missed our check against measurements. Against 10 barriers from the gas to the dissociation of H₂, CH₄ and NH₃ on elemental metals, derived from experiments, r²SCAN+rVV10 was off by 0.34 eV on average (55% of their mean size), and too low in 9. Of 24 differences over 0.3 eV between those cases, r²SCAN+rVV10 had the right sign in 24, and was off by 0.26 eV (35%) on average. Most of the references are for a rigid face, where ours relaxes. That of H₂ on Ru is on the way in from the gas, where ours is a later saddle. No precursor was checked. RPBE has no dispersion term, so can put a state that dispersion binds, as it does a large adsorbed molecule, far too high. The methods' agreement is therefore also counted without it."}, {"for": ["bare Co(0001)"], "about": "Plane-wave PAW DFT on slabs in the DFT code, with no zero-point terms. A learned potential proposed the structures, r²SCAN+rVV10 converged them, and any other method is a single point on those. This sort of step missed our check against measurements. Against 10 barriers from the gas to the dissociation of H₂, CH₄ and NH₃ on elemental metals, derived from experiments, r²SCAN+rVV10 was off by 0.34 eV on average (55% of their mean size), and too low in 9. Of 24 differences over 0.3 eV between those cases, r²SCAN+rVV10 had the right sign in 24, and was off by 0.26 eV (35%) on average. Most of the references are for a rigid face, where ours relaxes. That of H₂ on Ru is on the way in from the gas, where ours is a later saddle. No precursor was checked. The methods' agreement is therefore also counted without them."}], "members": [{"member": "Ir(111), with a quarter layer of O in fcc hollows (2×2)", "note": "Its own record lists a doubt. ", "r²SCAN+rVV10": -0.62, "rev-vdW-DF2": -0.31, "RPBE": 1.31}, {"member": "Pt(111), with a quarter layer of O in fcc hollows (2×2)", "note": "Its own record lists a doubt.", "r²SCAN+rVV10": -0.91, "rev-vdW-DF2": -0.71, "RPBE": 0.29}, {"member": "Ru(0001), with a quarter layer of O in hcp hollows (2×2)", "note": "Its own record lists a doubt.", "r²SCAN+rVV10": -1.1, "rev-vdW-DF2": -0.87, "RPBE": 0.42}, {"member": "bare Al(111)", "note": "Its own record lists a doubt. Its path starts with a bond already parted, so its barrier may be only a later part's.", "r²SCAN+rVV10": -0.55, "rev-vdW-DF2": -0.53, "RPBE": 0.16}, {"member": "bare Co(0001)", "note": "Its value was withheld."}, {"member": "bare Cu(111)", "note": "Its own record lists a doubt. Its path starts with one bond already parted, for which no saddle was located.", "r²SCAN+rVV10": -0.81, "rev-vdW-DF2": -0.57, "RPBE": 0.45}, {"member": "bare Ir(111)", "note": "Its own record lists a doubt. A deeper minimum, in which a bond had already parted, isn't counted.", "r²SCAN+rVV10": -0.96, "rev-vdW-DF2": -0.7, "RPBE": 0.43}, {"member": "bare Mo(110)", "note": "Its own record lists a doubt. Its path starts with one bond already parted, for which no saddle was located. A deeper minimum, in which a bond had already parted, isn't counted. Its barrier is out of a deeper well, in which a bond has already changed.", "r²SCAN+rVV10": -1.25, "rev-vdW-DF2": -1.05, "RPBE": 0.48}, {"member": "bare Rh(111)", "note": "Its own record lists a doubt. Its path starts with one bond already parted, for which no saddle was located. A deeper minimum, in which a bond had already parted, isn't counted. Its barrier is out of a deeper well, in which a bond has already changed.", "r²SCAN+rVV10": -1.25, "rev-vdW-DF2": -0.89, "RPBE": 0.7}, {"member": "bare TiN(100)", "note": "Its own record lists a doubt. Its path starts with one bond already parted, for which no saddle was located. Its path starts with a bond already parted, so its barrier may be only a later part's. The program warned of one of its states in rev-vdW-DF2 and RPBE.", "r²SCAN+rVV10": -0.77, "rev-vdW-DF2": -0.61, "RPBE": 0.33}, {"member": "bare W(110)", "note": "Its own record lists a doubt.", "r²SCAN+rVV10": -1.2, "rev-vdW-DF2": -0.91, "RPBE": 0.59}, {"member": "bare cubic TaN(100), distorted", "note": "Its own record lists a doubt. A deeper minimum, in which a bond had already parted, isn't counted.", "r²SCAN+rVV10": -0.88, "rev-vdW-DF2": -0.68, "RPBE": 0.41}], "agreement": {"margin": 0.03, "all methods but RPBE": {"on_each_member's_sign": {"agree": 11, "disagree": 0}, "on_each_pair's_order": {"agree": 47, "disagree": 2, "too_close_to_tell": 6}}, "all methods": {"on_each_member's_sign": {"agree": 0, "disagree": 11}, "on_each_pair's_order": {"agree": 13, "disagree": 34, "too_close_to_tell": 8}}, "rev-vdW-DF2 against r²SCAN+rVV10": {"on_each_member's_sign": {"agree": 11, "disagree": 0}, "on_each_pair's_order": {"agree": 47, "disagree": 2, "too_close_to_tell": 6}, "mean_difference": 0.225, "mean_absolute_difference_as_percent_of_the_mean_size": 24.0, "mean_absolute_difference_in_changes_between_members_as_percent_of_their_mean_size": 34.3}, "RPBE against r²SCAN+rVV10": {"on_each_member's_sign": {"agree": 0, "disagree": 11}, "on_each_pair's_order": {"agree": 13, "disagree": 34, "too_close_to_tell": 8}, "mean_difference": 1.44, "mean_absolute_difference_as_percent_of_the_mean_size": 154.1, "mean_absolute_difference_in_changes_between_members_as_percent_of_their_mean_size": 156.3}}}, {"quantity": "the reaction energy, in eV", "methods_and_checks": [{"for": ["Ir(111), with a quarter layer of O in fcc hollows (2×2)", "Pt(111), with a quarter layer of O in fcc hollows (2×2)", "Ru(0001), with a quarter layer of O in hcp hollows (2×2)", "bare Al(111)", "bare Cu(111)", "bare Ir(111)", "bare Mo(110)", "bare Pt(111)", "bare Rh(111)", "bare Ru(0001)", "bare Ta(110)", "bare TiN(100)", "bare W(110)", "bare cubic TaN(100), distorted"], "about": "Plane-wave PAW DFT on slabs in the DFT code, with no zero-point terms. A learned potential proposed the structures, r²SCAN+rVV10 converged them, and any other method is a single point on those. This sort of step missed our check against measurements. Against 10 barriers from the gas to the dissociation of H₂, CH₄ and NH₃ on elemental metals, derived from experiments, r²SCAN+rVV10 was off by 0.34 eV on average (55% of their mean size), and too low in 9. Of 24 differences over 0.3 eV between those cases, r²SCAN+rVV10 had the right sign in 24, and was off by 0.26 eV (35%) on average. Most of the references are for a rigid face, where ours relaxes. That of H₂ on Ru is on the way in from the gas, where ours is a later saddle. No precursor was checked. RPBE has no dispersion term, so can put a state that dispersion binds, as it does a large adsorbed molecule, far too high. The methods' agreement is therefore also counted without it."}, {"for": ["bare Co(0001)"], "about": "Plane-wave PAW DFT on slabs in the DFT code, with no zero-point terms. A learned potential proposed the structures, r²SCAN+rVV10 converged them, and any other method is a single point on those. This sort of step missed our check against measurements. Against 10 barriers from the gas to the dissociation of H₂, CH₄ and NH₃ on elemental metals, derived from experiments, r²SCAN+rVV10 was off by 0.34 eV on average (55% of their mean size), and too low in 9. Of 24 differences over 0.3 eV between those cases, r²SCAN+rVV10 had the right sign in 24, and was off by 0.26 eV (35%) on average. Most of the references are for a rigid face, where ours relaxes. That of H₂ on Ru is on the way in from the gas, where ours is a later saddle. No precursor was checked. The methods' agreement is therefore also counted without them."}], "members": [{"member": "Ir(111), with a quarter layer of O in fcc hollows (2×2)", "note": "Its own record lists a doubt. ", "r²SCAN+rVV10": -2.65, "rev-vdW-DF2": -2.24, "RPBE": 0.26}, {"member": "Pt(111), with a quarter layer of O in fcc hollows (2×2)", "note": "Its own record lists a doubt.", "r²SCAN+rVV10": -1.82, "rev-vdW-DF2": -1.53, "RPBE": 0.67}, {"member": "Ru(0001), with a quarter layer of O in hcp hollows (2×2)", "note": "Its own record lists a doubt.", "r²SCAN+rVV10": -2.25, "rev-vdW-DF2": -1.95, "RPBE": 0.47}, {"member": "bare Al(111)", "note": "Its own record lists a doubt. Its path starts with a bond already parted, so its barrier may be only a later part's.", "r²SCAN+rVV10": -1.66, "rev-vdW-DF2": -1.81, "RPBE": -0.21}, {"member": "bare Co(0001)", "note": "Its own record lists a doubt.", "r²SCAN+rVV10": -1.97, "rev-vdW-DF2": -1.88, "RPBE": 0.34}, {"member": "bare Cu(111)", "note": "Its own record lists a doubt.", "r²SCAN+rVV10": -0.65, "rev-vdW-DF2": -0.13, "RPBE": 1.83}, {"member": "bare Ir(111)", "note": "Its own record lists a doubt. A deeper minimum, in which a bond had already parted, isn't counted.", "r²SCAN+rVV10": -3.15, "rev-vdW-DF2": -2.62, "RPBE": -0.31}, {"member": "bare Mo(110)", "note": "Its own record lists a doubt. A deeper minimum, in which a bond had already parted, isn't counted. Its barrier is out of a deeper well, in which a bond has already changed.", "r²SCAN+rVV10": -4.48, "rev-vdW-DF2": -4.1, "RPBE": -2.03}, {"member": "bare Pt(111)", "note": "Its own record lists a doubt.", "r²SCAN+rVV10": -2.8, "rev-vdW-DF2": -2.24, "RPBE": 0.06}, {"member": "bare Rh(111)", "note": "Its own record lists a doubt. A deeper minimum, in which a bond had already parted, isn't counted. Its barrier is out of a deeper well, in which a bond has already changed.", "r²SCAN+rVV10": -3.12, "rev-vdW-DF2": -2.74, "RPBE": -0.46}, {"member": "bare Ru(0001)", "note": "Its own record lists a doubt.", "r²SCAN+rVV10": -3.62, "rev-vdW-DF2": -3.22, "RPBE": -0.98}, {"member": "bare Ta(110)", "note": "Its own record lists a doubt.", "r²SCAN+rVV10": -5.26, "rev-vdW-DF2": -4.45, "RPBE": -2.66}, {"member": "bare TiN(100)", "note": "Its own record lists a doubt. Its path starts with a bond already parted, so its barrier may be only a later part's.", "r²SCAN+rVV10": -1.84, "rev-vdW-DF2": -1.49, "RPBE": 0.31}, {"member": "bare W(110)", "note": "Its own record lists a doubt.", "r²SCAN+rVV10": -5.02, "rev-vdW-DF2": -4.47, "RPBE": -2.42}, {"member": "bare cubic TaN(100), distorted", "note": "Its own record lists a doubt. A deeper minimum, in which a bond had already parted, isn't counted.", "r²SCAN+rVV10": -2.99, "rev-vdW-DF2": -2.68, "RPBE": -0.71}], "agreement": {"margin": 0.03, "rev-vdW-DF2 against r²SCAN+rVV10": {"on_each_member's_sign": {"agree": 15, "disagree": 0}, "on_each_pair's_order": {"agree": 98, "disagree": 3, "too_close_to_tell": 4}, "mean_difference": 0.382, "mean_absolute_difference_as_percent_of_the_mean_size": 13.9, "mean_absolute_difference_in_changes_between_members_as_percent_of_their_mean_size": 16.0}, "RPBE against r²SCAN+rVV10": {"on_each_member's_sign": {"agree": 8, "disagree": 7}, "on_each_pair's_order": {"agree": 92, "disagree": 10, "too_close_to_tell": 3}, "mean_difference": 2.5, "mean_absolute_difference_as_percent_of_the_mean_size": 86.5, "mean_absolute_difference_in_changes_between_members_as_percent_of_their_mean_size": 25.5}}}]}